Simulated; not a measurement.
{"formula": "Mg2Rh3Ga5", "space_group": "C2/c", "property": "electric field gradients and quadrupole couplings", "method": {"name": "r²SCAN", "program": "dft", "known_error": "In our tests on 74 crystals, 83 quadrupole couplings of various elements lay typically 10% from the measured ones, and within 25% four times in five, though small ones can be far off."}, "notes": ["The gradients are for atoms at rest. Vzz is the tensor's principal value of largest size. A coupling is the size of eQVzz/h, for the isotope's tabulated quadrupole moment Q (Stone, IAEA, INDC(NDS)-0833, 2021). A site's number counts its element's sites in the structure's order."], "caution": "Some of these results are doubtful; see the notes after them.", "structure": {"cell": {"a": 9.913, "b": 12.021, "c": 5.454, "beta": 103.91}, "sites": [["Mg", "8f", 0.1124, 0.2188, 0.0729], ["Rh", "4e", 0, 0.4847, 0.25], ["Rh", "8f", 0.1572, 0.1451, 0.5694], ["Ga", "4e", 0, 0.0011, 0.25], ["Ga", "8f", 0.1236, 0.3469, 0.5962], ["Ga", "8f", 0.2213, 0.4561, 0.0546]], "relaxed_in": "r²SCAN", "starting_structure": "a calculated one from the Alexandria database"}, "values": {"sites": {"Mg": {"Vzz_1e21_V_per_m2": 1.6, "asymmetry": 0.45, "isotope": "25Mg", "quadrupole_coupling_size_MHz": 7.71, "highest_NQR_line_MHz": 2.23}, "Rh1": {"Vzz_1e21_V_per_m2": -6.89, "asymmetry": 0.42}, "Rh2": {"Vzz_1e21_V_per_m2": 2.57, "asymmetry": 0.48}, "Ga1": {"Vzz_1e21_V_per_m2": -3.01, "asymmetry": 0.36, "Vzz_axis": "along b", "isotope": "69Ga", "quadrupole_coupling_size_MHz": 12.5, "highest_NQR_line_MHz": 6.36}, "Ga2": {"Vzz_1e21_V_per_m2": -8.31, "asymmetry": 0.39, "Vzz_axis": "towards a neighbouring Rh", "isotope": "69Ga", "quadrupole_coupling_size_MHz": 34.4, "highest_NQR_line_MHz": 17.6}, "Ga3": {"Vzz_1e21_V_per_m2": -8.73, "asymmetry": 0.51, "Vzz_axis": "at 19° to its shortest bond (to Rh)", "isotope": "69Ga", "quadrupole_coupling_size_MHz": 36.1, "highest_NQR_line_MHz": 18.8}}}, "ground_state": {"method": "r²SCAN", "program": "dft", "energy_above_hull_meV_per_atom": 90, "magnetic_order": "none"}, "notes_on_the_results": {"notes": ["By Löwdin's projections, Ga1's p orbital along the axis of Vzz holds 0.93 electrons, and the two across it 0.71 each on average; Ga2's p orbital along the axis of Vzz holds 0.88 electrons, and the two across it 0.79 each on average; Ga3's p orbital along the axis of Vzz holds 0.86 electrons, and the two across it 0.72 each on average. These counts move charge from anions to cations, so they compare only between sites with like neighbours, and to about 0.03 electron. In our tests such counts followed large changes of a gradient, but not always those of about 10%.", "At Mg, Rh1 and Rh2, a coarser mesh of k-points may change the gradient by up to a quarter, or by 0.04 × 10²¹ V/m² where it is small."]}, "run_times": {"this_property": ["r²SCAN single point with electric field gradients, 2 runs (20 atoms): 37 s (288 k-points) and 73 s (640 k-points) on 16 vCPUs (Intel Xeon).", "r²SCAN single point (20 atoms, 288 k-points): 41 s on 16 vCPUs (Intel Xeon).", "Together these used 40 vCPU-minutes."]}}